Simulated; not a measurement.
{"series": "N at the O vacancy of amorphous HfO₂ in a stack of amorphous HfO₂ on amorphous InGa₃Zn₂O₈, by its depth at interface 1, amorphous InGa₃Zn₂O₈ under amorphous HfO₂", "what_changes": "its depth, and with it the local bonds and strain, which differ from site to site", "about": "These values are gathered from the members' own records, and the series may have further members that aren't given here. A pair of members is compared in the methods that have both. The methods disagree on it if two put it in opposite orders, each by more than any stated margin, and it's otherwise too close to tell if one is within that margin. Signs are counted likewise. A percentage is null where the mean size is within the margin. Agreement between methods doesn't show that they're right.", "quantities": [{"quantity": "the binding energy against the free atoms or radicals, in eV, with the Fermi level at mid-gap in amorphous InGa₃Zn₂O₈", "methods_and_checks": ["Plane-wave PAW DFT, with waves that fade out about a cutoff of 510 eV and end at 561, the one k-point (¼, ¼, ¼) and 0.01 eV of Gaussian smearing. The meta-GGA r²SCAN and the screened hybrid HSE06 each relaxed all the atoms, at a fixed lattice. The learned potential PET-MAD proposed the forms. Each defect is in its lowest held charge, and a group such as OH is whole unless a note says otherwise. A layer's band edges are calculated apart, in the same functional on a k-mesh, and lined up by the potential at its inner atoms. They are the bulk material's, and lack a thin layer's confinement, though a monolayer's are those of the lone sheet. A crystal's have r²SCAN's shift from spin–orbit coupling, which nothing else has, and a glass's lie in the tails of its bands. Against 10 measured activation energies of H₂'s reaction with dangling bonds and of the H's loss, with zero-point terms, HSE06 was 0.35 eV off on average (16% of their size). That missed our marks, but beat predicting no change between like cases. The others' mean misses were: HISS 0.36 eV (17%), r²SCAN 0.39 eV (18%). At the Si and Ge of a channel, its barriers counted from H₂ in the gas were on average 0.33 eV too low (21%), and its energies to free an H atom 0.48 eV too high (18%). Some of the measured barriers count from H₂ dissolved in the oxide, which could move that first error by 0.1 eV (6%) either way. Those are all in Si, SiGe, SiC or SiO₂, and no other material's, passivant's or step's energy was checked. r²SCAN's anharmonic X–H stretches were on average 2.6% from 12 measured ones, some of them on free surfaces. That failed our check, as it did no better between like cases than predicting no change. Against 10 measured levels of dangling bonds at Si and SiC under SiO₂, HSE06 was 0.58 eV off on average (28% of the gap). That failed our check, as it did no better between like cases than predicting no change. On Si its +1/0 levels were on average 0.31 eV too low (28%), and its 0/−1 levels 0.13 eV too high (12%). On SiC those of a C adatom over a second-layer C, which may not be the measured centre, were 2.01 eV too high (62%). Against 46 measured levels of main-group defects in bulk crystals, placed in the middle of such stacks' channels, HSE06 gave a value for 43, and was 0.13 eV off on average (7% of the gap). That missed our marks, but beat predicting no change between like cases. Against 24 measured levels of transition metals placed likewise, HSE06 was 0.18 eV off on average (13% of the gap). That passed our check. Against 9 measured levels in insulators, which are less surely assigned, HSE06 gave a value for 7, and was 0.54 eV off on average (8% of the insulator's calculated gap), mostly too low. That missed our marks, but beat predicting no change between like cases. Against 36 measured valence offsets at insulators, HSE06 was 0.73 eV off on average (36% of their size), mostly too low. That missed our marks, but beat predicting no change between like cases. HSE06's isotropic hyperfine couplings were a median of 22% from 9 measured ones. That missed our marks, but beat predicting no change between like cases."], "members": [{"member": "at a depth of 0.2 Å (O113, which was bonded to two Hf and one In)", "note": "At mid-gap HSE06 has the charge +2 when bare, and +5 with the passivant. In HSE06's charge +1 the passivated vacancy has moved or spread, by the test that the bare one has. Such a charge's energies and levels include that rearrangement. Bare: In HSE06's charge +2 the stack has rebonded well beyond the defect, and an atom over 5 Å away has moved by over 1 Å. Its energy and levels include that rearrangement. With the passivant: In HSE06 these atoms have left their sites in the clean stack, by up to 2.8 Å: in charge +5, +4 and +1, N261, Ga15, Zn42, O91 and Hf144; in charge +3, N261, Ga15, Zn42 and Hf144; in charge +2, Ga15, Zn42 and Hf144; in charge −1, Zn51. The energies and levels of such a charge include that rearrangement. With the passivant: In charge +1, 0 and −1 the atoms ended in different forms in HSE06 and r²SCAN, so part of their difference is one of structure. With the passivant: In HSE06's charge +5, +4, +3, +2 and +1 the stack has rebonded well beyond the defect, and an atom over 5 Å away has moved by over 1 Å. Its energy and levels include that rearrangement. "}, {"member": "at a depth of 1.0 Å (O210, which was bonded to three Hf)", "note": "At mid-gap HSE06 has the charge +2 when bare, and +5 with the passivant. In HSE06's charge +5, +4, +3 and +2 the passivated vacancy has moved or spread, by the test that the bare one has. Such a charge's energies and levels include that rearrangement. Bare: In HSE06 these atoms have left their sites in the clean stack, by up to 2.1 Å: in charge +2, Zn51 and Hf161. The energies and levels of such a charge include that rearrangement. With the passivant: In HSE06 these atoms have left their sites in the clean stack, by up to 2.4 Å: in charge +5 and +4, N261, Zn41 and O221; in charge +3, N261 and O221; in charge +2, O229; in charge +1, N261. The energies and levels of such a charge include that rearrangement. With the passivant: In HSE06's charge +5, +4, +3, +2 and +1 the stack has rebonded well beyond the defect, and an atom over 5 Å away has moved by over 1 Å. Its energy and levels include that rearrangement. "}, {"member": "at a depth of 2.0 Å (O193, which was bonded to three Hf and one Zn)", "note": "At mid-gap HSE06 has the charge +2 when bare, and +5 with the passivant. In HSE06's charge +5, +4 and +3 the passivated vacancy has moved or spread, by the test that the bare one has. Such a charge's energies and levels include that rearrangement. Bare: In HSE06's charge +2 the stack has rebonded well beyond the defect, and an atom over 5 Å away has moved by over 1 Å. Its energy and levels include that rearrangement. With the passivant: In HSE06 these atoms have left their sites in the clean stack, by up to 2.0 Å: in charge +5, +4 and +3, N261, O97 and Hf178. The energies and levels of such a charge include that rearrangement. With the passivant: In HSE06's charge +5, +4, +3, +2 and +1 the stack has rebonded well beyond the defect, and an atom over 5 Å away has moved by over 1 Å. Its energy and levels include that rearrangement. "}, {"member": "at a depth of 5.8 Å (O221, which was bonded to four Hf)", "note": "At mid-gap HSE06 has the charge +2 when bare, and +5 with the passivant. In HSE06's charge +2 and +1 the passivated vacancy has moved or spread, by the test that the bare one has. Such a charge's energies and levels include that rearrangement. With the passivant: In HSE06 these atoms have left their sites in the clean stack, by up to 2.6 Å: in charge +5, +4, +2 and +1, N261 and O131; in charge +3, N261. The energies and levels of such a charge include that rearrangement. With the passivant: In charge 0 the atoms ended in different forms in HSE06 and r²SCAN, so part of their difference is one of structure. "}]}, {"quantity": "the energy that passivation takes up, in eV, with atoms exchanged with their elements and the Fermi level at mid-gap in amorphous InGa₃Zn₂O₈", "methods_and_checks": ["Plane-wave PAW DFT, with waves that fade out about a cutoff of 510 eV and end at 561, the one k-point (¼, ¼, ¼) and 0.01 eV of Gaussian smearing. The meta-GGA r²SCAN and the screened hybrid HSE06 each relaxed all the atoms, at a fixed lattice. The learned potential PET-MAD proposed the forms. Each defect is in its lowest held charge, and a group such as OH is whole unless a note says otherwise. A layer's band edges are calculated apart, in the same functional on a k-mesh, and lined up by the potential at its inner atoms. They are the bulk material's, and lack a thin layer's confinement, though a monolayer's are those of the lone sheet. A crystal's have r²SCAN's shift from spin–orbit coupling, which nothing else has, and a glass's lie in the tails of its bands. Against 10 measured activation energies of H₂'s reaction with dangling bonds and of the H's loss, with zero-point terms, HSE06 was 0.35 eV off on average (16% of their size). That missed our marks, but beat predicting no change between like cases. The others' mean misses were: HISS 0.36 eV (17%), r²SCAN 0.39 eV (18%). At the Si and Ge of a channel, its barriers counted from H₂ in the gas were on average 0.33 eV too low (21%), and its energies to free an H atom 0.48 eV too high (18%). Some of the measured barriers count from H₂ dissolved in the oxide, which could move that first error by 0.1 eV (6%) either way. Those are all in Si, SiGe, SiC or SiO₂, and no other material's, passivant's or step's energy was checked. r²SCAN's anharmonic X–H stretches were on average 2.6% from 12 measured ones, some of them on free surfaces. That failed our check, as it did no better between like cases than predicting no change. Against 10 measured levels of dangling bonds at Si and SiC under SiO₂, HSE06 was 0.58 eV off on average (28% of the gap). That failed our check, as it did no better between like cases than predicting no change. On Si its +1/0 levels were on average 0.31 eV too low (28%), and its 0/−1 levels 0.13 eV too high (12%). On SiC those of a C adatom over a second-layer C, which may not be the measured centre, were 2.01 eV too high (62%). Against 46 measured levels of main-group defects in bulk crystals, placed in the middle of such stacks' channels, HSE06 gave a value for 43, and was 0.13 eV off on average (7% of the gap). That missed our marks, but beat predicting no change between like cases. Against 24 measured levels of transition metals placed likewise, HSE06 was 0.18 eV off on average (13% of the gap). That passed our check. Against 9 measured levels in insulators, which are less surely assigned, HSE06 gave a value for 7, and was 0.54 eV off on average (8% of the insulator's calculated gap), mostly too low. That missed our marks, but beat predicting no change between like cases. Against 36 measured valence offsets at insulators, HSE06 was 0.73 eV off on average (36% of their size), mostly too low. That missed our marks, but beat predicting no change between like cases. HSE06's isotropic hyperfine couplings were a median of 22% from 9 measured ones. That missed our marks, but beat predicting no change between like cases."], "members": [{"member": "at a depth of 0.2 Å (O113, which was bonded to two Hf and one In)", "note": "At mid-gap HSE06 has the charge +2 when bare, and +5 with the passivant. In HSE06's charge +1 the passivated vacancy has moved or spread, by the test that the bare one has. Such a charge's energies and levels include that rearrangement. Bare: In HSE06's charge +2 the stack has rebonded well beyond the defect, and an atom over 5 Å away has moved by over 1 Å. Its energy and levels include that rearrangement. With the passivant: In HSE06 these atoms have left their sites in the clean stack, by up to 2.8 Å: in charge +5, +4 and +1, N261, Ga15, Zn42, O91 and Hf144; in charge +3, N261, Ga15, Zn42 and Hf144; in charge +2, Ga15, Zn42 and Hf144; in charge −1, Zn51. The energies and levels of such a charge include that rearrangement. With the passivant: In charge +1, 0 and −1 the atoms ended in different forms in HSE06 and r²SCAN, so part of their difference is one of structure. With the passivant: In HSE06's charge +5, +4, +3, +2 and +1 the stack has rebonded well beyond the defect, and an atom over 5 Å away has moved by over 1 Å. Its energy and levels include that rearrangement. ", "HISS": -0.6}, {"member": "at a depth of 1.0 Å (O210, which was bonded to three Hf)", "note": "At mid-gap HSE06 has the charge +2 when bare, and +5 with the passivant. In HSE06's charge +5, +4, +3 and +2 the passivated vacancy has moved or spread, by the test that the bare one has. Such a charge's energies and levels include that rearrangement. Bare: In HSE06 these atoms have left their sites in the clean stack, by up to 2.1 Å: in charge +2, Zn51 and Hf161. The energies and levels of such a charge include that rearrangement. With the passivant: In HSE06 these atoms have left their sites in the clean stack, by up to 2.4 Å: in charge +5 and +4, N261, Zn41 and O221; in charge +3, N261 and O221; in charge +2, O229; in charge +1, N261. The energies and levels of such a charge include that rearrangement. With the passivant: In HSE06's charge +5, +4, +3, +2 and +1 the stack has rebonded well beyond the defect, and an atom over 5 Å away has moved by over 1 Å. Its energy and levels include that rearrangement. "}, {"member": "at a depth of 2.0 Å (O193, which was bonded to three Hf and one Zn)", "note": "At mid-gap HSE06 has the charge +2 when bare, and +5 with the passivant. In HSE06's charge +5, +4 and +3 the passivated vacancy has moved or spread, by the test that the bare one has. Such a charge's energies and levels include that rearrangement. Bare: In HSE06's charge +2 the stack has rebonded well beyond the defect, and an atom over 5 Å away has moved by over 1 Å. Its energy and levels include that rearrangement. With the passivant: In HSE06 these atoms have left their sites in the clean stack, by up to 2.0 Å: in charge +5, +4 and +3, N261, O97 and Hf178. The energies and levels of such a charge include that rearrangement. With the passivant: In HSE06's charge +5, +4, +3, +2 and +1 the stack has rebonded well beyond the defect, and an atom over 5 Å away has moved by over 1 Å. Its energy and levels include that rearrangement. "}, {"member": "at a depth of 5.8 Å (O221, which was bonded to four Hf)", "note": "At mid-gap HSE06 has the charge +2 when bare, and +5 with the passivant. In HSE06's charge +2 and +1 the passivated vacancy has moved or spread, by the test that the bare one has. Such a charge's energies and levels include that rearrangement. With the passivant: In HSE06 these atoms have left their sites in the clean stack, by up to 2.6 Å: in charge +5, +4, +2 and +1, N261 and O131; in charge +3, N261. The energies and levels of such a charge include that rearrangement. With the passivant: In charge 0 the atoms ended in different forms in HSE06 and r²SCAN, so part of their difference is one of structure. ", "HSE06": 0.4}]}, {"quantity": "the level +5/+4 with the passivant, in eV over the valence edge of amorphous InGa₃Zn₂O₈", "methods_and_checks": ["Plane-wave PAW DFT, with waves that fade out about a cutoff of 510 eV and end at 561, the one k-point (¼, ¼, ¼) and 0.01 eV of Gaussian smearing. The meta-GGA r²SCAN and the screened hybrid HSE06 each relaxed all the atoms, at a fixed lattice. The learned potential PET-MAD proposed the forms. Each defect is in its lowest held charge, and a group such as OH is whole unless a note says otherwise. A layer's band edges are calculated apart, in the same functional on a k-mesh, and lined up by the potential at its inner atoms. They are the bulk material's, and lack a thin layer's confinement, though a monolayer's are those of the lone sheet. A crystal's have r²SCAN's shift from spin–orbit coupling, which nothing else has, and a glass's lie in the tails of its bands. Against 10 measured activation energies of H₂'s reaction with dangling bonds and of the H's loss, with zero-point terms, HSE06 was 0.35 eV off on average (16% of their size). That missed our marks, but beat predicting no change between like cases. The others' mean misses were: HISS 0.36 eV (17%), r²SCAN 0.39 eV (18%). At the Si and Ge of a channel, its barriers counted from H₂ in the gas were on average 0.33 eV too low (21%), and its energies to free an H atom 0.48 eV too high (18%). Some of the measured barriers count from H₂ dissolved in the oxide, which could move that first error by 0.1 eV (6%) either way. Those are all in Si, SiGe, SiC or SiO₂, and no other material's, passivant's or step's energy was checked. r²SCAN's anharmonic X–H stretches were on average 2.6% from 12 measured ones, some of them on free surfaces. That failed our check, as it did no better between like cases than predicting no change. Against 10 measured levels of dangling bonds at Si and SiC under SiO₂, HSE06 was 0.58 eV off on average (28% of the gap). That failed our check, as it did no better between like cases than predicting no change. On Si its +1/0 levels were on average 0.31 eV too low (28%), and its 0/−1 levels 0.13 eV too high (12%). On SiC those of a C adatom over a second-layer C, which may not be the measured centre, were 2.01 eV too high (62%). Against 46 measured levels of main-group defects in bulk crystals, placed in the middle of such stacks' channels, HSE06 gave a value for 43, and was 0.13 eV off on average (7% of the gap). That missed our marks, but beat predicting no change between like cases. Against 24 measured levels of transition metals placed likewise, HSE06 was 0.18 eV off on average (13% of the gap). That passed our check. Against 9 measured levels in insulators, which are less surely assigned, HSE06 gave a value for 7, and was 0.54 eV off on average (8% of the insulator's calculated gap), mostly too low. That missed our marks, but beat predicting no change between like cases. Against 36 measured valence offsets at insulators, HSE06 was 0.73 eV off on average (36% of their size), mostly too low. That missed our marks, but beat predicting no change between like cases. HSE06's isotropic hyperfine couplings were a median of 22% from 9 measured ones. That missed our marks, but beat predicting no change between like cases."], "members": [{"member": "at a depth of 0.2 Å (O113, which was bonded to two Hf and one In)", "note": "In HSE06's charge +1 the passivated vacancy has moved or spread, by the test that the bare one has. Such a charge's energies and levels include that rearrangement. Bare: In HSE06's charge +2 the stack has rebonded well beyond the defect, and an atom over 5 Å away has moved by over 1 Å. Its energy and levels include that rearrangement. With the passivant: In HSE06 these atoms have left their sites in the clean stack, by up to 2.8 Å: in charge +5, +4 and +1, N261, Ga15, Zn42, O91 and Hf144; in charge +3, N261, Ga15, Zn42 and Hf144; in charge +2, Ga15, Zn42 and Hf144; in charge −1, Zn51. The energies and levels of such a charge include that rearrangement. With the passivant: In charge +1, 0 and −1 the atoms ended in different forms in HSE06 and r²SCAN, so part of their difference is one of structure. With the passivant: In HSE06's charge +5, +4, +3, +2 and +1 the stack has rebonded well beyond the defect, and an atom over 5 Å away has moved by over 1 Å. Its energy and levels include that rearrangement. "}, {"member": "at a depth of 1.0 Å (O210, which was bonded to three Hf)", "note": "In HSE06's charge +5, +4, +3 and +2 the passivated vacancy has moved or spread, by the test that the bare one has. Such a charge's energies and levels include that rearrangement. Bare: In HSE06 these atoms have left their sites in the clean stack, by up to 2.1 Å: in charge +2, Zn51 and Hf161. The energies and levels of such a charge include that rearrangement. With the passivant: In HSE06 these atoms have left their sites in the clean stack, by up to 2.4 Å: in charge +5 and +4, N261, Zn41 and O221; in charge +3, N261 and O221; in charge +2, O229; in charge +1, N261. The energies and levels of such a charge include that rearrangement. With the passivant: In HSE06's charge +5, +4, +3, +2 and +1 the stack has rebonded well beyond the defect, and an atom over 5 Å away has moved by over 1 Å. Its energy and levels include that rearrangement. ", "HSE06": 1.97, "HISS": 2.4, "TASK": 1.31, "r²SCAN": 1.09}, {"member": "at a depth of 2.0 Å (O193, which was bonded to three Hf and one Zn)", "note": "In HSE06's charge +5, +4 and +3 the passivated vacancy has moved or spread, by the test that the bare one has. Such a charge's energies and levels include that rearrangement. Bare: In HSE06's charge +2 the stack has rebonded well beyond the defect, and an atom over 5 Å away has moved by over 1 Å. Its energy and levels include that rearrangement. With the passivant: In HSE06 these atoms have left their sites in the clean stack, by up to 2.0 Å: in charge +5, +4 and +3, N261, O97 and Hf178. The energies and levels of such a charge include that rearrangement. With the passivant: In HSE06's charge +5, +4, +3, +2 and +1 the stack has rebonded well beyond the defect, and an atom over 5 Å away has moved by over 1 Å. Its energy and levels include that rearrangement. ", "HSE06": 1.96, "HISS": 2.31, "TASK": 1.27, "r²SCAN": 1.08}, {"member": "at a depth of 5.8 Å (O221, which was bonded to four Hf)", "note": "In HSE06's charge +2 and +1 the passivated vacancy has moved or spread, by the test that the bare one has. Such a charge's energies and levels include that rearrangement. With the passivant: In HSE06 these atoms have left their sites in the clean stack, by up to 2.6 Å: in charge +5, +4, +2 and +1, N261 and O131; in charge +3, N261. The energies and levels of such a charge include that rearrangement. With the passivant: In charge 0 the atoms ended in different forms in HSE06 and r²SCAN, so part of their difference is one of structure. ", "HSE06": 2.05, "HISS": 2.38, "TASK": 1.39, "r²SCAN": 1.19}]}, {"quantity": "the level +4/+3 with the passivant, in eV over the valence edge of amorphous InGa₃Zn₂O₈", "methods_and_checks": ["Plane-wave PAW DFT, with waves that fade out about a cutoff of 510 eV and end at 561, the one k-point (¼, ¼, ¼) and 0.01 eV of Gaussian smearing. The meta-GGA r²SCAN and the screened hybrid HSE06 each relaxed all the atoms, at a fixed lattice. The learned potential PET-MAD proposed the forms. Each defect is in its lowest held charge, and a group such as OH is whole unless a note says otherwise. A layer's band edges are calculated apart, in the same functional on a k-mesh, and lined up by the potential at its inner atoms. They are the bulk material's, and lack a thin layer's confinement, though a monolayer's are those of the lone sheet. A crystal's have r²SCAN's shift from spin–orbit coupling, which nothing else has, and a glass's lie in the tails of its bands. Against 10 measured activation energies of H₂'s reaction with dangling bonds and of the H's loss, with zero-point terms, HSE06 was 0.35 eV off on average (16% of their size). That missed our marks, but beat predicting no change between like cases. The others' mean misses were: HISS 0.36 eV (17%), r²SCAN 0.39 eV (18%). At the Si and Ge of a channel, its barriers counted from H₂ in the gas were on average 0.33 eV too low (21%), and its energies to free an H atom 0.48 eV too high (18%). Some of the measured barriers count from H₂ dissolved in the oxide, which could move that first error by 0.1 eV (6%) either way. Those are all in Si, SiGe, SiC or SiO₂, and no other material's, passivant's or step's energy was checked. r²SCAN's anharmonic X–H stretches were on average 2.6% from 12 measured ones, some of them on free surfaces. That failed our check, as it did no better between like cases than predicting no change. Against 10 measured levels of dangling bonds at Si and SiC under SiO₂, HSE06 was 0.58 eV off on average (28% of the gap). That failed our check, as it did no better between like cases than predicting no change. On Si its +1/0 levels were on average 0.31 eV too low (28%), and its 0/−1 levels 0.13 eV too high (12%). On SiC those of a C adatom over a second-layer C, which may not be the measured centre, were 2.01 eV too high (62%). Against 46 measured levels of main-group defects in bulk crystals, placed in the middle of such stacks' channels, HSE06 gave a value for 43, and was 0.13 eV off on average (7% of the gap). That missed our marks, but beat predicting no change between like cases. Against 24 measured levels of transition metals placed likewise, HSE06 was 0.18 eV off on average (13% of the gap). That passed our check. Against 9 measured levels in insulators, which are less surely assigned, HSE06 gave a value for 7, and was 0.54 eV off on average (8% of the insulator's calculated gap), mostly too low. That missed our marks, but beat predicting no change between like cases. Against 36 measured valence offsets at insulators, HSE06 was 0.73 eV off on average (36% of their size), mostly too low. That missed our marks, but beat predicting no change between like cases. HSE06's isotropic hyperfine couplings were a median of 22% from 9 measured ones. That missed our marks, but beat predicting no change between like cases."], "members": [{"member": "at a depth of 0.2 Å (O113, which was bonded to two Hf and one In)", "note": "In HSE06's charge +1 the passivated vacancy has moved or spread, by the test that the bare one has. Such a charge's energies and levels include that rearrangement. Bare: In HSE06's charge +2 the stack has rebonded well beyond the defect, and an atom over 5 Å away has moved by over 1 Å. Its energy and levels include that rearrangement. With the passivant: In HSE06 these atoms have left their sites in the clean stack, by up to 2.8 Å: in charge +5, +4 and +1, N261, Ga15, Zn42, O91 and Hf144; in charge +3, N261, Ga15, Zn42 and Hf144; in charge +2, Ga15, Zn42 and Hf144; in charge −1, Zn51. The energies and levels of such a charge include that rearrangement. With the passivant: In charge +1, 0 and −1 the atoms ended in different forms in HSE06 and r²SCAN, so part of their difference is one of structure. With the passivant: In HSE06's charge +5, +4, +3, +2 and +1 the stack has rebonded well beyond the defect, and an atom over 5 Å away has moved by over 1 Å. Its energy and levels include that rearrangement. ", "HSE06": 2.31, "HISS": 2.87, "TASK": 0.56, "r²SCAN": 1.11}, {"member": "at a depth of 1.0 Å (O210, which was bonded to three Hf)", "note": "In HSE06 these two charges are never the lowest together. In HSE06's charge +5, +4, +3 and +2 the passivated vacancy has moved or spread, by the test that the bare one has. Such a charge's energies and levels include that rearrangement. Bare: In HSE06 these atoms have left their sites in the clean stack, by up to 2.1 Å: in charge +2, Zn51 and Hf161. The energies and levels of such a charge include that rearrangement. With the passivant: In HSE06 these atoms have left their sites in the clean stack, by up to 2.4 Å: in charge +5 and +4, N261, Zn41 and O221; in charge +3, N261 and O221; in charge +2, O229; in charge +1, N261. The energies and levels of such a charge include that rearrangement. With the passivant: In HSE06's charge +5, +4, +3, +2 and +1 the stack has rebonded well beyond the defect, and an atom over 5 Å away has moved by over 1 Å. Its energy and levels include that rearrangement. ", "HSE06": 2.48, "HISS": 3.15, "TASK": 1.44, "r²SCAN": 1.56}, {"member": "at a depth of 2.0 Å (O193, which was bonded to three Hf and one Zn)", "note": "In HSE06 these two charges are never the lowest together. In HSE06's charge +5, +4 and +3 the passivated vacancy has moved or spread, by the test that the bare one has. Such a charge's energies and levels include that rearrangement. Bare: In HSE06's charge +2 the stack has rebonded well beyond the defect, and an atom over 5 Å away has moved by over 1 Å. Its energy and levels include that rearrangement. With the passivant: In HSE06 these atoms have left their sites in the clean stack, by up to 2.0 Å: in charge +5, +4 and +3, N261, O97 and Hf178. The energies and levels of such a charge include that rearrangement. With the passivant: In HSE06's charge +5, +4, +3, +2 and +1 the stack has rebonded well beyond the defect, and an atom over 5 Å away has moved by over 1 Å. Its energy and levels include that rearrangement. ", "r²SCAN": 2.18}, {"member": "at a depth of 5.8 Å (O221, which was bonded to four Hf)", "note": "In HSE06 these two charges are never the lowest together. In HSE06's charge +2 and +1 the passivated vacancy has moved or spread, by the test that the bare one has. Such a charge's energies and levels include that rearrangement. With the passivant: In HSE06 these atoms have left their sites in the clean stack, by up to 2.6 Å: in charge +5, +4, +2 and +1, N261 and O131; in charge +3, N261. The energies and levels of such a charge include that rearrangement. With the passivant: In charge 0 the atoms ended in different forms in HSE06 and r²SCAN, so part of their difference is one of structure. ", "HISS": 3.17, "TASK": 1.26, "r²SCAN": 1.56}]}, {"quantity": "the level +3/+2 with the passivant, in eV over the valence edge of amorphous InGa₃Zn₂O₈", "methods_and_checks": ["Plane-wave PAW DFT, with waves that fade out about a cutoff of 510 eV and end at 561, the one k-point (¼, ¼, ¼) and 0.01 eV of Gaussian smearing. The meta-GGA r²SCAN and the screened hybrid HSE06 each relaxed all the atoms, at a fixed lattice. The learned potential PET-MAD proposed the forms. Each defect is in its lowest held charge, and a group such as OH is whole unless a note says otherwise. A layer's band edges are calculated apart, in the same functional on a k-mesh, and lined up by the potential at its inner atoms. They are the bulk material's, and lack a thin layer's confinement, though a monolayer's are those of the lone sheet. A crystal's have r²SCAN's shift from spin–orbit coupling, which nothing else has, and a glass's lie in the tails of its bands. Against 10 measured activation energies of H₂'s reaction with dangling bonds and of the H's loss, with zero-point terms, HSE06 was 0.35 eV off on average (16% of their size). That missed our marks, but beat predicting no change between like cases. The others' mean misses were: HISS 0.36 eV (17%), r²SCAN 0.39 eV (18%). At the Si and Ge of a channel, its barriers counted from H₂ in the gas were on average 0.33 eV too low (21%), and its energies to free an H atom 0.48 eV too high (18%). Some of the measured barriers count from H₂ dissolved in the oxide, which could move that first error by 0.1 eV (6%) either way. Those are all in Si, SiGe, SiC or SiO₂, and no other material's, passivant's or step's energy was checked. r²SCAN's anharmonic X–H stretches were on average 2.6% from 12 measured ones, some of them on free surfaces. That failed our check, as it did no better between like cases than predicting no change. Against 10 measured levels of dangling bonds at Si and SiC under SiO₂, HSE06 was 0.58 eV off on average (28% of the gap). That failed our check, as it did no better between like cases than predicting no change. On Si its +1/0 levels were on average 0.31 eV too low (28%), and its 0/−1 levels 0.13 eV too high (12%). On SiC those of a C adatom over a second-layer C, which may not be the measured centre, were 2.01 eV too high (62%). Against 46 measured levels of main-group defects in bulk crystals, placed in the middle of such stacks' channels, HSE06 gave a value for 43, and was 0.13 eV off on average (7% of the gap). That missed our marks, but beat predicting no change between like cases. Against 24 measured levels of transition metals placed likewise, HSE06 was 0.18 eV off on average (13% of the gap). That passed our check. Against 9 measured levels in insulators, which are less surely assigned, HSE06 gave a value for 7, and was 0.54 eV off on average (8% of the insulator's calculated gap), mostly too low. That missed our marks, but beat predicting no change between like cases. Against 36 measured valence offsets at insulators, HSE06 was 0.73 eV off on average (36% of their size), mostly too low. That missed our marks, but beat predicting no change between like cases. HSE06's isotropic hyperfine couplings were a median of 22% from 9 measured ones. That missed our marks, but beat predicting no change between like cases."], "members": [{"member": "at a depth of 0.2 Å (O113, which was bonded to two Hf and one In)", "note": "In HSE06's charge +1 the passivated vacancy has moved or spread, by the test that the bare one has. Such a charge's energies and levels include that rearrangement. Bare: In HSE06's charge +2 the stack has rebonded well beyond the defect, and an atom over 5 Å away has moved by over 1 Å. Its energy and levels include that rearrangement. With the passivant: In HSE06 these atoms have left their sites in the clean stack, by up to 2.8 Å: in charge +5, +4 and +1, N261, Ga15, Zn42, O91 and Hf144; in charge +3, N261, Ga15, Zn42 and Hf144; in charge +2, Ga15, Zn42 and Hf144; in charge −1, Zn51. The energies and levels of such a charge include that rearrangement. With the passivant: In charge +1, 0 and −1 the atoms ended in different forms in HSE06 and r²SCAN, so part of their difference is one of structure. With the passivant: In HSE06's charge +5, +4, +3, +2 and +1 the stack has rebonded well beyond the defect, and an atom over 5 Å away has moved by over 1 Å. Its energy and levels include that rearrangement. ", "HSE06": 2.89, "HISS": 3.44, "r²SCAN": 1.99}, {"member": "at a depth of 1.0 Å (O210, which was bonded to three Hf)", "note": "In HSE06 these two charges are never the lowest together. In HSE06's charge +5, +4, +3 and +2 the passivated vacancy has moved or spread, by the test that the bare one has. Such a charge's energies and levels include that rearrangement. Bare: In HSE06 these atoms have left their sites in the clean stack, by up to 2.1 Å: in charge +2, Zn51 and Hf161. The energies and levels of such a charge include that rearrangement. With the passivant: In HSE06 these atoms have left their sites in the clean stack, by up to 2.4 Å: in charge +5 and +4, N261, Zn41 and O221; in charge +3, N261 and O221; in charge +2, O229; in charge +1, N261. The energies and levels of such a charge include that rearrangement. With the passivant: In HSE06's charge +5, +4, +3, +2 and +1 the stack has rebonded well beyond the defect, and an atom over 5 Å away has moved by over 1 Å. Its energy and levels include that rearrangement. ", "HSE06": 2.57, "HISS": 3.11, "TASK": 1.78, "r²SCAN": 1.54}, {"member": "at a depth of 2.0 Å (O193, which was bonded to three Hf and one Zn)", "note": "In HSE06 these two charges are never the lowest together. In HSE06's charge +5, +4 and +3 the passivated vacancy has moved or spread, by the test that the bare one has. Such a charge's energies and levels include that rearrangement. Bare: In HSE06's charge +2 the stack has rebonded well beyond the defect, and an atom over 5 Å away has moved by over 1 Å. Its energy and levels include that rearrangement. With the passivant: In HSE06 these atoms have left their sites in the clean stack, by up to 2.0 Å: in charge +5, +4 and +3, N261, O97 and Hf178. The energies and levels of such a charge include that rearrangement. With the passivant: In HSE06's charge +5, +4, +3, +2 and +1 the stack has rebonded well beyond the defect, and an atom over 5 Å away has moved by over 1 Å. Its energy and levels include that rearrangement. "}, {"member": "at a depth of 5.8 Å (O221, which was bonded to four Hf)", "note": "In HSE06 these two charges are never the lowest together. In HSE06's charge +2 and +1 the passivated vacancy has moved or spread, by the test that the bare one has. Such a charge's energies and levels include that rearrangement. With the passivant: In HSE06 these atoms have left their sites in the clean stack, by up to 2.6 Å: in charge +5, +4, +2 and +1, N261 and O131; in charge +3, N261. The energies and levels of such a charge include that rearrangement. With the passivant: In charge 0 the atoms ended in different forms in HSE06 and r²SCAN, so part of their difference is one of structure. ", "HSE06": 2.12, "TASK": 1.62, "r²SCAN": 1.26}]}, {"quantity": "the level +2/+1 with the passivant, in eV over the valence edge of amorphous InGa₃Zn₂O₈", "methods_and_checks": ["Plane-wave PAW DFT, with waves that fade out about a cutoff of 510 eV and end at 561, the one k-point (¼, ¼, ¼) and 0.01 eV of Gaussian smearing. The meta-GGA r²SCAN and the screened hybrid HSE06 each relaxed all the atoms, at a fixed lattice. The learned potential PET-MAD proposed the forms. Each defect is in its lowest held charge, and a group such as OH is whole unless a note says otherwise. A layer's band edges are calculated apart, in the same functional on a k-mesh, and lined up by the potential at its inner atoms. They are the bulk material's, and lack a thin layer's confinement, though a monolayer's are those of the lone sheet. A crystal's have r²SCAN's shift from spin–orbit coupling, which nothing else has, and a glass's lie in the tails of its bands. Against 10 measured activation energies of H₂'s reaction with dangling bonds and of the H's loss, with zero-point terms, HSE06 was 0.35 eV off on average (16% of their size). That missed our marks, but beat predicting no change between like cases. The others' mean misses were: HISS 0.36 eV (17%), r²SCAN 0.39 eV (18%). At the Si and Ge of a channel, its barriers counted from H₂ in the gas were on average 0.33 eV too low (21%), and its energies to free an H atom 0.48 eV too high (18%). Some of the measured barriers count from H₂ dissolved in the oxide, which could move that first error by 0.1 eV (6%) either way. Those are all in Si, SiGe, SiC or SiO₂, and no other material's, passivant's or step's energy was checked. r²SCAN's anharmonic X–H stretches were on average 2.6% from 12 measured ones, some of them on free surfaces. That failed our check, as it did no better between like cases than predicting no change. Against 10 measured levels of dangling bonds at Si and SiC under SiO₂, HSE06 was 0.58 eV off on average (28% of the gap). That failed our check, as it did no better between like cases than predicting no change. On Si its +1/0 levels were on average 0.31 eV too low (28%), and its 0/−1 levels 0.13 eV too high (12%). On SiC those of a C adatom over a second-layer C, which may not be the measured centre, were 2.01 eV too high (62%). Against 46 measured levels of main-group defects in bulk crystals, placed in the middle of such stacks' channels, HSE06 gave a value for 43, and was 0.13 eV off on average (7% of the gap). That missed our marks, but beat predicting no change between like cases. Against 24 measured levels of transition metals placed likewise, HSE06 was 0.18 eV off on average (13% of the gap). That passed our check. Against 9 measured levels in insulators, which are less surely assigned, HSE06 gave a value for 7, and was 0.54 eV off on average (8% of the insulator's calculated gap), mostly too low. That missed our marks, but beat predicting no change between like cases. Against 36 measured valence offsets at insulators, HSE06 was 0.73 eV off on average (36% of their size), mostly too low. That missed our marks, but beat predicting no change between like cases. HSE06's isotropic hyperfine couplings were a median of 22% from 9 measured ones. That missed our marks, but beat predicting no change between like cases."], "members": [{"member": "at a depth of 0.2 Å (O113, which was bonded to two Hf and one In)", "note": "In HSE06 these two charges are never the lowest together. In HSE06's charge +1 the passivated vacancy has moved or spread, by the test that the bare one has. Such a charge's energies and levels include that rearrangement. Bare: In HSE06's charge +2 the stack has rebonded well beyond the defect, and an atom over 5 Å away has moved by over 1 Å. Its energy and levels include that rearrangement. With the passivant: In HSE06 these atoms have left their sites in the clean stack, by up to 2.8 Å: in charge +5, +4 and +1, N261, Ga15, Zn42, O91 and Hf144; in charge +3, N261, Ga15, Zn42 and Hf144; in charge +2, Ga15, Zn42 and Hf144; in charge −1, Zn51. The energies and levels of such a charge include that rearrangement. With the passivant: In charge +1, 0 and −1 the atoms ended in different forms in HSE06 and r²SCAN, so part of their difference is one of structure. With the passivant: In HSE06's charge +5, +4, +3, +2 and +1 the stack has rebonded well beyond the defect, and an atom over 5 Å away has moved by over 1 Å. Its energy and levels include that rearrangement. ", "HSE06": 3.31, "HISS": 3.99, "TASK": 2.68}, {"member": "at a depth of 1.0 Å (O210, which was bonded to three Hf)", "note": "In HSE06 these two charges are never the lowest together. In HSE06's charge +5, +4, +3 and +2 the passivated vacancy has moved or spread, by the test that the bare one has. Such a charge's energies and levels include that rearrangement. Bare: In HSE06 these atoms have left their sites in the clean stack, by up to 2.1 Å: in charge +2, Zn51 and Hf161. The energies and levels of such a charge include that rearrangement. With the passivant: In HSE06 these atoms have left their sites in the clean stack, by up to 2.4 Å: in charge +5 and +4, N261, Zn41 and O221; in charge +3, N261 and O221; in charge +2, O229; in charge +1, N261. The energies and levels of such a charge include that rearrangement. With the passivant: In HSE06's charge +5, +4, +3, +2 and +1 the stack has rebonded well beyond the defect, and an atom over 5 Å away has moved by over 1 Å. Its energy and levels include that rearrangement. ", "HSE06": 2.36, "HISS": 2.98, "TASK": 1.22}, {"member": "at a depth of 2.0 Å (O193, which was bonded to three Hf and one Zn)", "note": "In HSE06 these two charges are never the lowest together. In HSE06's charge +5, +4 and +3 the passivated vacancy has moved or spread, by the test that the bare one has. Such a charge's energies and levels include that rearrangement. Bare: In HSE06's charge +2 the stack has rebonded well beyond the defect, and an atom over 5 Å away has moved by over 1 Å. Its energy and levels include that rearrangement. With the passivant: In HSE06 these atoms have left their sites in the clean stack, by up to 2.0 Å: in charge +5, +4 and +3, N261, O97 and Hf178. The energies and levels of such a charge include that rearrangement. With the passivant: In HSE06's charge +5, +4, +3, +2 and +1 the stack has rebonded well beyond the defect, and an atom over 5 Å away has moved by over 1 Å. Its energy and levels include that rearrangement. "}, {"member": "at a depth of 5.8 Å (O221, which was bonded to four Hf)", "note": "In HSE06 these two charges are never the lowest together. In HSE06's charge +2 and +1 the passivated vacancy has moved or spread, by the test that the bare one has. Such a charge's energies and levels include that rearrangement. With the passivant: In HSE06 these atoms have left their sites in the clean stack, by up to 2.6 Å: in charge +5, +4, +2 and +1, N261 and O131; in charge +3, N261. The energies and levels of such a charge include that rearrangement. With the passivant: In charge 0 the atoms ended in different forms in HSE06 and r²SCAN, so part of their difference is one of structure. ", "HSE06": 3.02, "HISS": 3.61, "TASK": 2.2, "r²SCAN": 2.08}]}, {"quantity": "the level +2/−1 with the passivant, in eV over the valence edge of amorphous InGa₃Zn₂O₈", "methods_and_checks": ["Plane-wave PAW DFT, with waves that fade out about a cutoff of 510 eV and end at 561, the one k-point (¼, ¼, ¼) and 0.01 eV of Gaussian smearing. The meta-GGA r²SCAN and the screened hybrid HSE06 each relaxed all the atoms, at a fixed lattice. The learned potential PET-MAD proposed the forms. Each defect is in its lowest held charge, and a group such as OH is whole unless a note says otherwise. A layer's band edges are calculated apart, in the same functional on a k-mesh, and lined up by the potential at its inner atoms. They are the bulk material's, and lack a thin layer's confinement, though a monolayer's are those of the lone sheet. A crystal's have r²SCAN's shift from spin–orbit coupling, which nothing else has, and a glass's lie in the tails of its bands. Against 10 measured activation energies of H₂'s reaction with dangling bonds and of the H's loss, with zero-point terms, HSE06 was 0.35 eV off on average (16% of their size). That missed our marks, but beat predicting no change between like cases. The others' mean misses were: HISS 0.36 eV (17%), r²SCAN 0.39 eV (18%). At the Si and Ge of a channel, its barriers counted from H₂ in the gas were on average 0.33 eV too low (21%), and its energies to free an H atom 0.48 eV too high (18%). Some of the measured barriers count from H₂ dissolved in the oxide, which could move that first error by 0.1 eV (6%) either way. Those are all in Si, SiGe, SiC or SiO₂, and no other material's, passivant's or step's energy was checked. r²SCAN's anharmonic X–H stretches were on average 2.6% from 12 measured ones, some of them on free surfaces. That failed our check, as it did no better between like cases than predicting no change. Against 10 measured levels of dangling bonds at Si and SiC under SiO₂, HSE06 was 0.58 eV off on average (28% of the gap). That failed our check, as it did no better between like cases than predicting no change. On Si its +1/0 levels were on average 0.31 eV too low (28%), and its 0/−1 levels 0.13 eV too high (12%). On SiC those of a C adatom over a second-layer C, which may not be the measured centre, were 2.01 eV too high (62%). Against 46 measured levels of main-group defects in bulk crystals, placed in the middle of such stacks' channels, HSE06 gave a value for 43, and was 0.13 eV off on average (7% of the gap). That missed our marks, but beat predicting no change between like cases. Against 24 measured levels of transition metals placed likewise, HSE06 was 0.18 eV off on average (13% of the gap). That passed our check. Against 9 measured levels in insulators, which are less surely assigned, HSE06 gave a value for 7, and was 0.54 eV off on average (8% of the insulator's calculated gap), mostly too low. That missed our marks, but beat predicting no change between like cases. Against 36 measured valence offsets at insulators, HSE06 was 0.73 eV off on average (36% of their size), mostly too low. That missed our marks, but beat predicting no change between like cases. HSE06's isotropic hyperfine couplings were a median of 22% from 9 measured ones. That missed our marks, but beat predicting no change between like cases."], "members": [{"member": "at a depth of 0.2 Å (O113, which was bonded to two Hf and one In)", "note": "In HSE06's charge +1 the passivated vacancy has moved or spread, by the test that the bare one has. Such a charge's energies and levels include that rearrangement. Bare: In HSE06's charge +2 the stack has rebonded well beyond the defect, and an atom over 5 Å away has moved by over 1 Å. Its energy and levels include that rearrangement. With the passivant: In HSE06 these atoms have left their sites in the clean stack, by up to 2.8 Å: in charge +5, +4 and +1, N261, Ga15, Zn42, O91 and Hf144; in charge +3, N261, Ga15, Zn42 and Hf144; in charge +2, Ga15, Zn42 and Hf144; in charge −1, Zn51. The energies and levels of such a charge include that rearrangement. With the passivant: In charge +1, 0 and −1 the atoms ended in different forms in HSE06 and r²SCAN, so part of their difference is one of structure. With the passivant: In HSE06's charge +5, +4, +3, +2 and +1 the stack has rebonded well beyond the defect, and an atom over 5 Å away has moved by over 1 Å. Its energy and levels include that rearrangement. ", "HSE06": 2.92, "HISS": 3.39, "r²SCAN": 2.04}, {"member": "at a depth of 5.8 Å (O221, which was bonded to four Hf)", "note": "In HSE06's charge +2 and +1 the passivated vacancy has moved or spread, by the test that the bare one has. Such a charge's energies and levels include that rearrangement. With the passivant: In HSE06 these atoms have left their sites in the clean stack, by up to 2.6 Å: in charge +5, +4, +2 and +1, N261 and O131; in charge +3, N261. The energies and levels of such a charge include that rearrangement. With the passivant: In charge 0 the atoms ended in different forms in HSE06 and r²SCAN, so part of their difference is one of structure. ", "HSE06": 2.66, "HISS": 3.22, "TASK": 1.8, "r²SCAN": 1.73}]}, {"quantity": "the level +1/0 with the passivant, in eV over the valence edge of amorphous InGa₃Zn₂O₈", "methods_and_checks": ["Plane-wave PAW DFT, with waves that fade out about a cutoff of 510 eV and end at 561, the one k-point (¼, ¼, ¼) and 0.01 eV of Gaussian smearing. The meta-GGA r²SCAN and the screened hybrid HSE06 each relaxed all the atoms, at a fixed lattice. The learned potential PET-MAD proposed the forms. Each defect is in its lowest held charge, and a group such as OH is whole unless a note says otherwise. A layer's band edges are calculated apart, in the same functional on a k-mesh, and lined up by the potential at its inner atoms. They are the bulk material's, and lack a thin layer's confinement, though a monolayer's are those of the lone sheet. A crystal's have r²SCAN's shift from spin–orbit coupling, which nothing else has, and a glass's lie in the tails of its bands. Against 10 measured activation energies of H₂'s reaction with dangling bonds and of the H's loss, with zero-point terms, HSE06 was 0.35 eV off on average (16% of their size). That missed our marks, but beat predicting no change between like cases. The others' mean misses were: HISS 0.36 eV (17%), r²SCAN 0.39 eV (18%). At the Si and Ge of a channel, its barriers counted from H₂ in the gas were on average 0.33 eV too low (21%), and its energies to free an H atom 0.48 eV too high (18%). Some of the measured barriers count from H₂ dissolved in the oxide, which could move that first error by 0.1 eV (6%) either way. Those are all in Si, SiGe, SiC or SiO₂, and no other material's, passivant's or step's energy was checked. r²SCAN's anharmonic X–H stretches were on average 2.6% from 12 measured ones, some of them on free surfaces. That failed our check, as it did no better between like cases than predicting no change. Against 10 measured levels of dangling bonds at Si and SiC under SiO₂, HSE06 was 0.58 eV off on average (28% of the gap). That failed our check, as it did no better between like cases than predicting no change. On Si its +1/0 levels were on average 0.31 eV too low (28%), and its 0/−1 levels 0.13 eV too high (12%). On SiC those of a C adatom over a second-layer C, which may not be the measured centre, were 2.01 eV too high (62%). Against 46 measured levels of main-group defects in bulk crystals, placed in the middle of such stacks' channels, HSE06 gave a value for 43, and was 0.13 eV off on average (7% of the gap). That missed our marks, but beat predicting no change between like cases. Against 24 measured levels of transition metals placed likewise, HSE06 was 0.18 eV off on average (13% of the gap). That passed our check. Against 9 measured levels in insulators, which are less surely assigned, HSE06 gave a value for 7, and was 0.54 eV off on average (8% of the insulator's calculated gap), mostly too low. That missed our marks, but beat predicting no change between like cases. Against 36 measured valence offsets at insulators, HSE06 was 0.73 eV off on average (36% of their size), mostly too low. That missed our marks, but beat predicting no change between like cases. HSE06's isotropic hyperfine couplings were a median of 22% from 9 measured ones. That missed our marks, but beat predicting no change between like cases."], "members": [{"member": "at a depth of 0.2 Å (O113, which was bonded to two Hf and one In)", "note": "In HSE06 these two charges are never the lowest together. In HSE06's charge +1 the passivated vacancy has moved or spread, by the test that the bare one has. Such a charge's energies and levels include that rearrangement. Bare: In HSE06's charge +2 the stack has rebonded well beyond the defect, and an atom over 5 Å away has moved by over 1 Å. Its energy and levels include that rearrangement. With the passivant: In HSE06 these atoms have left their sites in the clean stack, by up to 2.8 Å: in charge +5, +4 and +1, N261, Ga15, Zn42, O91 and Hf144; in charge +3, N261, Ga15, Zn42 and Hf144; in charge +2, Ga15, Zn42 and Hf144; in charge −1, Zn51. The energies and levels of such a charge include that rearrangement. With the passivant: In charge +1, 0 and −1 the atoms ended in different forms in HSE06 and r²SCAN, so part of their difference is one of structure. With the passivant: In HSE06's charge +5, +4, +3, +2 and +1 the stack has rebonded well beyond the defect, and an atom over 5 Å away has moved by over 1 Å. Its energy and levels include that rearrangement. "}, {"member": "at a depth of 1.0 Å (O210, which was bonded to three Hf)", "note": "In HSE06 these two charges are never the lowest together. In HSE06's charge +5, +4, +3 and +2 the passivated vacancy has moved or spread, by the test that the bare one has. Such a charge's energies and levels include that rearrangement. Bare: In HSE06 these atoms have left their sites in the clean stack, by up to 2.1 Å: in charge +2, Zn51 and Hf161. The energies and levels of such a charge include that rearrangement. With the passivant: In HSE06 these atoms have left their sites in the clean stack, by up to 2.4 Å: in charge +5 and +4, N261, Zn41 and O221; in charge +3, N261 and O221; in charge +2, O229; in charge +1, N261. The energies and levels of such a charge include that rearrangement. With the passivant: In HSE06's charge +5, +4, +3, +2 and +1 the stack has rebonded well beyond the defect, and an atom over 5 Å away has moved by over 1 Å. Its energy and levels include that rearrangement. "}, {"member": "at a depth of 2.0 Å (O193, which was bonded to three Hf and one Zn)", "note": "In HSE06 these two charges are never the lowest together. In HSE06's charge +5, +4 and +3 the passivated vacancy has moved or spread, by the test that the bare one has. Such a charge's energies and levels include that rearrangement. Bare: In HSE06's charge +2 the stack has rebonded well beyond the defect, and an atom over 5 Å away has moved by over 1 Å. Its energy and levels include that rearrangement. With the passivant: In HSE06 these atoms have left their sites in the clean stack, by up to 2.0 Å: in charge +5, +4 and +3, N261, O97 and Hf178. The energies and levels of such a charge include that rearrangement. With the passivant: In HSE06's charge +5, +4, +3, +2 and +1 the stack has rebonded well beyond the defect, and an atom over 5 Å away has moved by over 1 Å. Its energy and levels include that rearrangement. ", "r²SCAN": 2.0}, {"member": "at a depth of 5.8 Å (O221, which was bonded to four Hf)", "note": "In HSE06 these two charges are never the lowest together. In HSE06's charge +2 and +1 the passivated vacancy has moved or spread, by the test that the bare one has. Such a charge's energies and levels include that rearrangement. With the passivant: In HSE06 these atoms have left their sites in the clean stack, by up to 2.6 Å: in charge +5, +4, +2 and +1, N261 and O131; in charge +3, N261. The energies and levels of such a charge include that rearrangement. With the passivant: In charge 0 the atoms ended in different forms in HSE06 and r²SCAN, so part of their difference is one of structure. ", "HSE06": 2.5, "HISS": 2.91, "TASK": 1.5, "r²SCAN": 1.46}]}, {"quantity": "the level 0/−1 with the passivant, in eV over the valence edge of amorphous InGa₃Zn₂O₈", "methods_and_checks": ["Plane-wave PAW DFT, with waves that fade out about a cutoff of 510 eV and end at 561, the one k-point (¼, ¼, ¼) and 0.01 eV of Gaussian smearing. The meta-GGA r²SCAN and the screened hybrid HSE06 each relaxed all the atoms, at a fixed lattice. The learned potential PET-MAD proposed the forms. Each defect is in its lowest held charge, and a group such as OH is whole unless a note says otherwise. A layer's band edges are calculated apart, in the same functional on a k-mesh, and lined up by the potential at its inner atoms. They are the bulk material's, and lack a thin layer's confinement, though a monolayer's are those of the lone sheet. A crystal's have r²SCAN's shift from spin–orbit coupling, which nothing else has, and a glass's lie in the tails of its bands. Against 10 measured activation energies of H₂'s reaction with dangling bonds and of the H's loss, with zero-point terms, HSE06 was 0.35 eV off on average (16% of their size). That missed our marks, but beat predicting no change between like cases. The others' mean misses were: HISS 0.36 eV (17%), r²SCAN 0.39 eV (18%). At the Si and Ge of a channel, its barriers counted from H₂ in the gas were on average 0.33 eV too low (21%), and its energies to free an H atom 0.48 eV too high (18%). Some of the measured barriers count from H₂ dissolved in the oxide, which could move that first error by 0.1 eV (6%) either way. Those are all in Si, SiGe, SiC or SiO₂, and no other material's, passivant's or step's energy was checked. r²SCAN's anharmonic X–H stretches were on average 2.6% from 12 measured ones, some of them on free surfaces. That failed our check, as it did no better between like cases than predicting no change. Against 10 measured levels of dangling bonds at Si and SiC under SiO₂, HSE06 was 0.58 eV off on average (28% of the gap). That failed our check, as it did no better between like cases than predicting no change. On Si its +1/0 levels were on average 0.31 eV too low (28%), and its 0/−1 levels 0.13 eV too high (12%). On SiC those of a C adatom over a second-layer C, which may not be the measured centre, were 2.01 eV too high (62%). Against 46 measured levels of main-group defects in bulk crystals, placed in the middle of such stacks' channels, HSE06 gave a value for 43, and was 0.13 eV off on average (7% of the gap). That missed our marks, but beat predicting no change between like cases. Against 24 measured levels of transition metals placed likewise, HSE06 was 0.18 eV off on average (13% of the gap). That passed our check. Against 9 measured levels in insulators, which are less surely assigned, HSE06 gave a value for 7, and was 0.54 eV off on average (8% of the insulator's calculated gap), mostly too low. That missed our marks, but beat predicting no change between like cases. Against 36 measured valence offsets at insulators, HSE06 was 0.73 eV off on average (36% of their size), mostly too low. That missed our marks, but beat predicting no change between like cases. HSE06's isotropic hyperfine couplings were a median of 22% from 9 measured ones. That missed our marks, but beat predicting no change between like cases."], "members": [{"member": "at a depth of 0.2 Å (O113, which was bonded to two Hf and one In)", "note": "In HSE06 these two charges are never the lowest together. In HSE06's charge +1 the passivated vacancy has moved or spread, by the test that the bare one has. Such a charge's energies and levels include that rearrangement. Bare: In HSE06's charge +2 the stack has rebonded well beyond the defect, and an atom over 5 Å away has moved by over 1 Å. Its energy and levels include that rearrangement. With the passivant: In HSE06 these atoms have left their sites in the clean stack, by up to 2.8 Å: in charge +5, +4 and +1, N261, Ga15, Zn42, O91 and Hf144; in charge +3, N261, Ga15, Zn42 and Hf144; in charge +2, Ga15, Zn42 and Hf144; in charge −1, Zn51. The energies and levels of such a charge include that rearrangement. With the passivant: In charge +1, 0 and −1 the atoms ended in different forms in HSE06 and r²SCAN, so part of their difference is one of structure. With the passivant: In HSE06's charge +5, +4, +3, +2 and +1 the stack has rebonded well beyond the defect, and an atom over 5 Å away has moved by over 1 Å. Its energy and levels include that rearrangement. ", "HSE06": 2.18, "HISS": 2.77}, {"member": "at a depth of 1.0 Å (O210, which was bonded to three Hf)", "note": "In HSE06 these two charges are never the lowest together. In HSE06's charge +5, +4, +3 and +2 the passivated vacancy has moved or spread, by the test that the bare one has. Such a charge's energies and levels include that rearrangement. Bare: In HSE06 these atoms have left their sites in the clean stack, by up to 2.1 Å: in charge +2, Zn51 and Hf161. The energies and levels of such a charge include that rearrangement. With the passivant: In HSE06 these atoms have left their sites in the clean stack, by up to 2.4 Å: in charge +5 and +4, N261, Zn41 and O221; in charge +3, N261 and O221; in charge +2, O229; in charge +1, N261. The energies and levels of such a charge include that rearrangement. With the passivant: In HSE06's charge +5, +4, +3, +2 and +1 the stack has rebonded well beyond the defect, and an atom over 5 Å away has moved by over 1 Å. Its energy and levels include that rearrangement. ", "HSE06": 2.12, "HISS": 2.79, "TASK": 1.19, "r²SCAN": 1.28}, {"member": "at a depth of 2.0 Å (O193, which was bonded to three Hf and one Zn)", "note": "In HSE06 these two charges are never the lowest together. In HSE06's charge +5, +4 and +3 the passivated vacancy has moved or spread, by the test that the bare one has. Such a charge's energies and levels include that rearrangement. Bare: In HSE06's charge +2 the stack has rebonded well beyond the defect, and an atom over 5 Å away has moved by over 1 Å. Its energy and levels include that rearrangement. With the passivant: In HSE06 these atoms have left their sites in the clean stack, by up to 2.0 Å: in charge +5, +4 and +3, N261, O97 and Hf178. The energies and levels of such a charge include that rearrangement. With the passivant: In HSE06's charge +5, +4, +3, +2 and +1 the stack has rebonded well beyond the defect, and an atom over 5 Å away has moved by over 1 Å. Its energy and levels include that rearrangement. ", "HSE06": 2.12, "HISS": 2.72}, {"member": "at a depth of 5.8 Å (O221, which was bonded to four Hf)", "note": "In HSE06 these two charges are never the lowest together. In HSE06's charge +2 and +1 the passivated vacancy has moved or spread, by the test that the bare one has. Such a charge's energies and levels include that rearrangement. With the passivant: In HSE06 these atoms have left their sites in the clean stack, by up to 2.6 Å: in charge +5, +4, +2 and +1, N261 and O131; in charge +3, N261. The energies and levels of such a charge include that rearrangement. With the passivant: In charge 0 the atoms ended in different forms in HSE06 and r²SCAN, so part of their difference is one of structure. ", "HSE06": 2.46, "TASK": 1.7, "r²SCAN": 1.67}]}, {"quantity": "the level +4/−1 with the passivant, in eV over the valence edge of amorphous InGa₃Zn₂O₈", "methods_and_checks": ["Plane-wave PAW DFT, with waves that fade out about a cutoff of 510 eV and end at 561, the one k-point (¼, ¼, ¼) and 0.01 eV of Gaussian smearing. The meta-GGA r²SCAN and the screened hybrid HSE06 each relaxed all the atoms, at a fixed lattice. The learned potential PET-MAD proposed the forms. Each defect is in its lowest held charge, and a group such as OH is whole unless a note says otherwise. A layer's band edges are calculated apart, in the same functional on a k-mesh, and lined up by the potential at its inner atoms. They are the bulk material's, and lack a thin layer's confinement, though a monolayer's are those of the lone sheet. A crystal's have r²SCAN's shift from spin–orbit coupling, which nothing else has, and a glass's lie in the tails of its bands. Against 10 measured activation energies of H₂'s reaction with dangling bonds and of the H's loss, with zero-point terms, HSE06 was 0.35 eV off on average (16% of their size). That missed our marks, but beat predicting no change between like cases. The others' mean misses were: HISS 0.36 eV (17%), r²SCAN 0.39 eV (18%). At the Si and Ge of a channel, its barriers counted from H₂ in the gas were on average 0.33 eV too low (21%), and its energies to free an H atom 0.48 eV too high (18%). Some of the measured barriers count from H₂ dissolved in the oxide, which could move that first error by 0.1 eV (6%) either way. Those are all in Si, SiGe, SiC or SiO₂, and no other material's, passivant's or step's energy was checked. r²SCAN's anharmonic X–H stretches were on average 2.6% from 12 measured ones, some of them on free surfaces. That failed our check, as it did no better between like cases than predicting no change. Against 10 measured levels of dangling bonds at Si and SiC under SiO₂, HSE06 was 0.58 eV off on average (28% of the gap). That failed our check, as it did no better between like cases than predicting no change. On Si its +1/0 levels were on average 0.31 eV too low (28%), and its 0/−1 levels 0.13 eV too high (12%). On SiC those of a C adatom over a second-layer C, which may not be the measured centre, were 2.01 eV too high (62%). Against 46 measured levels of main-group defects in bulk crystals, placed in the middle of such stacks' channels, HSE06 gave a value for 43, and was 0.13 eV off on average (7% of the gap). That missed our marks, but beat predicting no change between like cases. Against 24 measured levels of transition metals placed likewise, HSE06 was 0.18 eV off on average (13% of the gap). That passed our check. Against 9 measured levels in insulators, which are less surely assigned, HSE06 gave a value for 7, and was 0.54 eV off on average (8% of the insulator's calculated gap), mostly too low. That missed our marks, but beat predicting no change between like cases. Against 36 measured valence offsets at insulators, HSE06 was 0.73 eV off on average (36% of their size), mostly too low. That missed our marks, but beat predicting no change between like cases. HSE06's isotropic hyperfine couplings were a median of 22% from 9 measured ones. That missed our marks, but beat predicting no change between like cases."], "members": [{"member": "at a depth of 1.0 Å (O210, which was bonded to three Hf)", "note": "In HSE06's charge +5, +4, +3 and +2 the passivated vacancy has moved or spread, by the test that the bare one has. Such a charge's energies and levels include that rearrangement. Bare: In HSE06 these atoms have left their sites in the clean stack, by up to 2.1 Å: in charge +2, Zn51 and Hf161. The energies and levels of such a charge include that rearrangement. With the passivant: In HSE06 these atoms have left their sites in the clean stack, by up to 2.4 Å: in charge +5 and +4, N261, Zn41 and O221; in charge +3, N261 and O221; in charge +2, O229; in charge +1, N261. The energies and levels of such a charge include that rearrangement. With the passivant: In HSE06's charge +5, +4, +3, +2 and +1 the stack has rebonded well beyond the defect, and an atom over 5 Å away has moved by over 1 Å. Its energy and levels include that rearrangement. ", "HSE06": 2.39, "HISS": 2.97, "TASK": 1.45, "r²SCAN": 1.43}, {"member": "at a depth of 2.0 Å (O193, which was bonded to three Hf and one Zn)", "note": "In HSE06's charge +5, +4 and +3 the passivated vacancy has moved or spread, by the test that the bare one has. Such a charge's energies and levels include that rearrangement. Bare: In HSE06's charge +2 the stack has rebonded well beyond the defect, and an atom over 5 Å away has moved by over 1 Å. Its energy and levels include that rearrangement. With the passivant: In HSE06 these atoms have left their sites in the clean stack, by up to 2.0 Å: in charge +5, +4 and +3, N261, O97 and Hf178. The energies and levels of such a charge include that rearrangement. With the passivant: In HSE06's charge +5, +4, +3, +2 and +1 the stack has rebonded well beyond the defect, and an atom over 5 Å away has moved by over 1 Å. Its energy and levels include that rearrangement. ", "HSE06": 2.79, "HISS": 3.35, "r²SCAN": 1.84}]}]}